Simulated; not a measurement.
{"material": "amorphous SiO₂/largely crystalline HfO₂ with an oxide layer of 50% Ce and 50% Zr", "family": "dipole layers between amorphous silica and largely crystalline hafnia", "design": {"dopant": "Ce", "codopant": "Zr", "share": 50}, "added_cations_1e14_per_cm2": {"Ce": 3.63, "Zr": 3.63}, "method": "Learned potentials made this structure. NEP89 quenched the two films, and PET-MAD relaxed them, and then, with every mass set to 25 u, melted the middle of the stack at 5000 K, held it at 3200 K for 4.5 ps, cooled it to 1400 K in 9 ps and then to 100 K, and relaxed it. r²SCAN at 500 eV (PAW, Γ point, dipole correction) then relaxed it for up to 12 steps, towards 0.12 eV/Å. Atoms tagged 0 stayed where the potentials put them, and those tagged 2 moved as one body. The undoped stacks' and crystalline oxides' values were calculated beforehand in the DFT code, with the same PAW files. A threshold shift is the vacuum step of a blank, which is the same stack with a layer of HfO₂, less this stack's.", "check_against_measurements": "This method missed its check: for six elements, differences between mean shifts were 0.32 V off, where 0.25 was allowed and predicting no change gives 0.44. That supports a large change's direction, and not its size. The other quantities are unchecked. No measured shift was compared for Ce. No measured shift was compared for Zr.", "limits": "There is no silicon channel, gate metal or fixed charge, and the layer was put at the interface by hand. The potentials have no explicit long-range electrostatics. PET-MAD's energies favour large dipoles more than r²SCAN's do, so it probably exaggerates differences between layers. The slab's free faces can set its gap. The melt's height is fixed by an assumed volume for each oxide, which the added thickness mostly repeats.", "note": "This is one small glass. Its step scatters from glass to glass by 0.6 to 1.2 V, depending on the layer, so only the mean of many is a prediction. A state's shares are as the DFT code divides it among the atoms, and another division would give other shares.", "zero_of_the_shifts": "The blank only adds HfO₂ to HfO₂, which should shift nothing, yet its vacuum step lies 0.26 ± 0.05 V from that of the stack with no layer, for an unknown cause. So the zero of these shifts is unsure by about that much, and those from the blank were mostly more negative than the measured ones.", "threshold_shift_of_all_cells_V": {"mean": -0.404, "standard_error": 0.06, "cells": 124, "mean_from_the_stack_with_no_layer": -0.144}, "r2SCAN": {"vacuum_step_hafnia_less_silica_eV": -2.065, "slab_gap_eV": 1.998, "highest_filled_state_shares": {"O": 0.92, "Si": 0.01, "Hf": 0.03, "Zr": 0.0, "Ce": 0.04}, "lowest_empty_state_shares": {"O": 0.04, "Si": 0.0, "Hf": 0.0, "Zr": 0.0, "Ce": 0.96}, "threshold_shift_V": 0.457, "largest_force_left_eV_per_angstrom": 0.12, "dopants": {"Ce": {"effective_coordination_number": 4.52, "oxygen_bond_angstrom": 2.199, "share_of_its_oxygens_on_Si": 0.28, "share_of_its_oxygens_on_Hf": 0.56}, "Zr": {"effective_coordination_number": 5.47, "oxygen_bond_angstrom": 2.1, "share_of_its_oxygens_on_Si": 0.11, "share_of_its_oxygens_on_Hf": 0.79}}, "Si_O_Si_bridges": 43, "oxygens_on_one_Si": 10, "O_O_bonds": 0}, "structure_from_the_learned_potentials": {"cell_angstrom": [10.5, 10.5, 29.0], "elements": "O O O Si O Si O Si O O O Si Si O Si O Si O O Si O O O Si Si O O O Si Si O Si O Si O Si O Si O Si O O Si O Si O O O O Si O O O O O O O O O O Si O Si O Si O O O O O Si O Hf Hf O Hf O O O O O O Hf O Hf Hf O Hf O Hf O O O O O Hf Hf Hf O O Hf O Hf O O O O Hf Hf O O O Hf O O O Hf O O Hf O O O Hf O O O O O O Hf O Hf O O O Hf O O Hf O O Hf O Zr Ce Ce O O O O O Ce Zr Ce O O Zr O O O O O O O O O Zr", "tags": "111010011010001111101001000000111001010101100100101101010011110010001110222112122122121111221112111212121121212122121122212221212111212212121221111111111111111111111111", "positions_angstrom": [[2.556, 5.812, 9.809], [6.056, 0.108, 11.963], [4.581, 0.39, 9.726], [3.048, 6.274, 8.35], [7.665, 6.79, 15.081], [3.704, 4.766, 5.884], [3.866, 1.414, 7.395], [5.263, 9.832, 10.769], [9.991, 8.514, 12.223], [5.513, 8.206, 5.27], [0.8, 6.238, 14.329], [8.765, 9.824, 6.202], [5.03, 0.634, 8.212], [2.208, 0.648, 5.446], [2.45, 9.067, 11.543], [6.219, 7.469, 12.381], [5.684, 7.43, 8.928], [6.05, 8.82, 9.74], [7.082, 1.01, 14.398], [8.962, 6.721, 6.394], [2.052, 7.476, 11.842], [8.94, 5.704, 7.673], [10.147, 10.12, 5.358], [1.446, 6.286, 10.881], [7.987, 1.631, 8.189], [7.657, 6.452, 5.423], [0.04, 3.918, 8.831], [5.44, 9.821, 7.32], [5.764, 9.775, 5.713], [8.961, 4.293, 8.47], [4.043, 9.035, 11.449], [7.101, 6.66, 11.292], [0.558, 1.257, 9.088], [3.611, 1.467, 5.794], [2.461, 5.691, 5.282], [7.492, 4.238, 13.143], [8.666, 0.412, 7.392], [5.752, 0.525, 13.553], [1.766, 6.825, 7.528], [0.738, 10.139, 9.045], [6.324, 6.992, 7.467], [8.124, 4.201, 9.847], [1.816, 3.654, 12.06], [6.371, 1.542, 8.262], [6.106, 6.777, 5.862], [4.72, 1.784, 13.708], [8.414, 3.063, 7.54], [5.112, 5.533, 5.458], [1.866, 9.643, 10.131], [1.471, 6.856, 5.919], [6.102, 6.282, 10.027], [9.9, 9.381, 9.595], [4.819, 0.511, 5.118], [1.001, 5.04, 11.784], [8.879, 8.308, 6.799], [3.329, 4.07, 12.423], [3.632, 4.993, 7.505], [3.628, 3.132, 5.472], [1.941, 9.724, 12.929], [9.969, 2.761, 11.109], [9.698, 8.153, 10.662], [8.221, 7.558, 10.56], [1.202, 9.896, 5.864], [1.726, 8.403, 5.385], [8.39, 2.863, 10.778], [1.096, 9.805, 7.469], [4.09, 7.516, 8.548], [7.354, 10.024, 5.386], [7.494, 2.953, 12.106], [1.914, 2.888, 10.616], [0.516, 2.69, 9.843], [10.402, 6.494, 5.652], [4.168, 9.419, 23.448], [9.424, 9.414, 23.46], [5.314, 0.666, 23.882], [3.131, 9.414, 19.757], [5.014, 2.564, 18.436], [0.388, 2.414, 22.064], [8.436, 3.866, 14.428], [5.64, 5.918, 22.063], [5.31, 4.169, 23.877], [1.765, 7.659, 20.14], [4.164, 5.915, 23.447], [8.17, 2.414, 21.877], [5.716, 0.588, 18.357], [1.506, 0.666, 22.346], [7.289, 4.13, 19.964], [0.501, 7.874, 18.34], [1.918, 6.014, 17.991], [8.301, 6.104, 19.796], [0.391, 9.416, 22.065], [8.166, 5.918, 21.876], [9.527, 0.622, 20.109], [6.971, 0.652, 20.226], [2.786, 3.684, 15.476], [1.5, 7.665, 22.342], [5.889, 4.362, 18.352], [3.38, 2.51, 19.762], [7.016, 7.694, 20.236], [2.874, 0.671, 23.821], [1.101, 2.472, 15.226], [0.068, 7.66, 23.875], [3.208, 5.969, 19.699], [5.31, 7.666, 23.879], [9.966, 2.618, 18.715], [9.835, 9.598, 18.188], [8.129, 0.666, 23.839], [5.679, 7.738, 18.291], [4.165, 2.415, 23.45], [0.508, 4.29, 16.321], [2.913, 5.912, 21.859], [4.256, 0.671, 19.915], [1.502, 4.164, 22.343], [2.919, 9.427, 21.86], [9.705, 5.347, 18.604], [5.646, 9.419, 22.068], [8.27, 2.182, 19.707], [4.369, 4.304, 20.038], [2.871, 4.167, 23.816], [9.422, 2.412, 23.46], [0.385, 5.913, 22.06], [7.058, 3.912, 16.74], [8.125, 7.666, 23.833], [6.756, 4.166, 22.359], [0.067, 4.163, 23.878], [6.032, 4.567, 13.761], [2.918, 2.414, 21.859], [2.005, 2.363, 18.242], [2.871, 7.668, 23.811], [1.719, 0.603, 20.229], [8.373, 9.425, 19.704], [3.918, 5.793, 14.742], [9.42, 5.912, 23.459], [10.274, 7.241, 16.606], [8.124, 4.165, 23.833], [8.174, 9.424, 21.877], [4.244, 3.703, 14.058], [0.072, 0.663, 23.88], [7.184, 6.209, 18.119], [6.76, 0.667, 22.363], [4.414, 9.439, 18.144], [5.644, 2.416, 22.069], [6.755, 7.667, 22.36], [1.797, 4.249, 20.161], [7.881, 2.179, 15.798], [0.692, 8.302, 13.995], [5.581, 7.237, 14.368], [0.184, 6.955, 10.146], [1.19, 2.812, 13.301], [9.784, 1.763, 15.86], [5.246, 7.909, 16.324], [5.079, 9.662, 14.199], [8.81, 5.632, 16.183], [2.145, 5.852, 15.717], [3.63, 9.911, 15.936], [2.357, 7.986, 15.476], [8.256, 1.578, 9.794], [0.514, 0.738, 18.641], [4.61, 5.871, 18.082], [7.554, 1.594, 17.882], [1.936, 0.737, 15.673], [4.316, 7.679, 19.885], [7.858, 5.497, 12.174], [9.554, 7.703, 19.794], [1.825, 9.482, 18.173], [5.088, 0.786, 16.481], [6.982, 9.364, 18.258], [0.783, 4.126, 18.342]]}, "structure_after_r2SCAN": {"cell_angstrom": [10.5, 10.5, 29.0], "elements": "O O O Si O Si O Si O O O Si Si O Si O Si O O Si O O O Si Si O O O Si Si O Si O Si O Si O Si O Si O O Si O Si O O O O Si O O O O O O O O O O Si O Si O Si O O O O O Si O Hf Hf O Hf O O O O O O Hf O Hf Hf O Hf O Hf O O O O O Hf Hf Hf O O Hf O Hf O O O O Hf Hf O O O Hf O O O Hf O O Hf O O O Hf O O O O O O Hf O Hf O O O Hf O O Hf O O Hf O Zr Ce Ce O O O O O Ce Zr Ce O O Zr O O O O O O O O O Zr", "tags": "111010011010001111101001000000111001010101100100101101010011110010001110222112122122121111221112111212121121212122121122212221212111212212121221111111111111111111111111", "positions_angstrom": [[2.604, 5.804, 9.817], [6.198, 0.216, 11.816], [4.569, 0.379, 9.717], [3.048, 6.274, 8.35], [7.663, 7.004, 14.772], [3.704, 4.766, 5.884], [3.866, 1.414, 7.395], [5.328, 9.856, 10.734], [9.936, 8.519, 12.104], [5.513, 8.206, 5.27], [0.83, 6.378, 14.142], [8.765, 9.824, 6.202], [5.03, 0.634, 8.212], [2.208, 0.648, 5.446], [2.517, 9.126, 11.522], [6.435, 7.655, 12.198], [5.681, 7.439, 8.903], [6.074, 8.83, 9.698], [7.243, 1.133, 14.262], [8.962, 6.721, 6.394], [2.103, 7.542, 11.8], [8.94, 5.704, 7.673], [10.147, 10.12, 5.358], [1.501, 6.339, 10.859], [7.987, 1.631, 8.189], [7.657, 6.452, 5.423], [0.04, 3.918, 8.831], [5.44, 9.821, 7.32], [5.764, 9.775, 5.713], [8.961, 4.293, 8.47], [4.125, 9.083, 11.494], [7.197, 6.698, 11.142], [0.604, 1.287, 9.069], [3.611, 1.467, 5.794], [2.461, 5.691, 5.282], [7.549, 4.329, 13.027], [8.666, 0.412, 7.392], [5.908, 0.693, 13.386], [1.766, 6.825, 7.528], [0.793, 10.177, 9.03], [6.324, 6.992, 7.467], [8.13, 4.192, 9.844], [1.876, 3.734, 12.003], [6.371, 1.542, 8.262], [6.106, 6.777, 5.862], [4.879, 1.954, 13.504], [8.414, 3.063, 7.54], [5.112, 5.533, 5.458], [1.934, 9.686, 10.11], [1.471, 6.856, 5.919], [6.097, 6.281, 9.996], [9.947, 9.434, 9.55], [4.819, 0.511, 5.118], [1.024, 5.099, 11.758], [8.879, 8.308, 6.799], [3.403, 4.165, 12.287], [3.632, 4.993, 7.505], [3.628, 3.132, 5.472], [1.993, 9.796, 12.9], [9.992, 2.756, 11.108], [9.735, 8.162, 10.532], [8.301, 7.502, 10.3], [1.202, 9.896, 5.864], [1.726, 8.403, 5.385], [8.418, 2.852, 10.756], [1.096, 9.805, 7.469], [4.09, 7.516, 8.548], [7.354, 10.024, 5.386], [7.51, 2.997, 12.072], [1.935, 2.925, 10.592], [0.536, 2.705, 9.834], [10.402, 6.494, 5.652], [4.01, 9.715, 23.097], [9.266, 9.71, 23.109], [5.156, 0.962, 23.531], [2.92, 9.717, 19.397], [4.847, 2.837, 18.072], [0.23, 2.71, 21.713], [8.526, 3.989, 14.3], [5.482, 6.214, 21.712], [5.152, 4.464, 23.526], [1.591, 7.942, 19.809], [4.005, 6.211, 23.097], [8.012, 2.71, 21.526], [5.541, 0.848, 18.017], [1.347, 0.962, 21.995], [7.122, 4.436, 19.647], [0.308, 8.134, 18.025], [1.791, 6.303, 17.704], [8.134, 6.414, 19.454], [0.233, 9.711, 21.714], [8.007, 6.213, 21.526], [9.362, 0.91, 19.713], [6.798, 0.933, 19.901], [2.91, 3.865, 15.394], [1.342, 7.96, 21.991], [5.738, 4.626, 18.032], [3.19, 2.768, 19.387], [6.839, 7.97, 19.886], [2.716, 0.966, 23.47], [1.218, 2.707, 15.237], [-0.091, 7.956, 23.524], [3.076, 6.252, 19.376], [5.152, 7.962, 23.528], [9.792, 3.043, 18.574], [9.616, 9.856, 17.814], [7.97, 0.962, 23.488], [5.52, 8.008, 17.988], [4.007, 2.711, 23.099], [0.491, 4.578, 16.068], [2.755, 6.208, 21.508], [4.086, 0.95, 19.555], [1.343, 4.46, 21.992], [2.761, 9.722, 21.51], [9.611, 5.787, 18.249], [5.487, 9.715, 21.718], [8.098, 2.483, 19.414], [4.222, 4.566, 19.688], [2.712, 4.463, 23.466], [9.264, 2.707, 23.109], [0.227, 6.209, 21.709], [7.05, 4.113, 16.526], [7.967, 7.962, 23.483], [6.598, 4.462, 22.008], [-0.091, 4.459, 23.527], [6.105, 4.694, 13.649], [2.76, 2.709, 21.508], [1.816, 2.684, 17.808], [2.713, 7.964, 23.46], [1.56, 0.969, 19.833], [8.2, 9.735, 19.349], [3.943, 5.965, 14.459], [9.261, 6.208, 23.108], [10.122, 7.596, 16.228], [7.966, 4.461, 23.482], [8.016, 9.719, 21.527], [4.319, 3.844, 13.918], [-0.087, 0.959, 23.53], [7.031, 6.477, 17.778], [6.602, 0.963, 22.012], [4.224, 9.696, 17.794], [5.486, 2.712, 21.719], [6.597, 7.963, 22.009], [1.67, 4.519, 19.84], [7.965, 2.363, 15.661], [0.576, 8.419, 13.909], [5.587, 7.438, 14.086], [0.276, 7.002, 10.071], [1.3, 2.928, 13.293], [9.896, 1.954, 16.084], [5.182, 8.138, 16.018], [5.207, 9.831, 13.99], [8.767, 5.866, 15.906], [2.218, 6.048, 15.508], [3.593, 10.084, 15.551], [2.325, 8.13, 15.339], [8.28, 1.567, 9.788], [0.274, 1.029, 18.185], [4.451, 6.136, 17.735], [7.444, 1.798, 17.603], [1.923, 0.916, 15.531], [4.14, 7.97, 19.559], [7.948, 5.571, 12.068], [9.371, 8.023, 19.492], [1.585, 9.752, 17.865], [4.996, 1.029, 16.144], [6.798, 9.636, 17.923], [0.63, 4.445, 18.082]]}, "run_times": ["melt and quench of 2 cells with the learned potential PET-MAD, 64 runs (168 atoms): 3,961 to 6,236 s each on 4 vCPUs (AMD EPYC, Intel Xeon).", "r²SCAN relaxation, 126 runs (168 atoms): 419 to 7,261 s each on 16 vCPUs (AMD EPYC, Intel Xeon).", "HSE06 single point, 4 runs (168 atoms): 572 to 2,660 s each on 16 vCPUs (AMD EPYC, Intel Xeon).", "r²SCAN relaxation, with no result as it passed its time limit: 21,604 s on 16 vCPUs (AMD EPYC)."]}